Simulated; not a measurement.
{"formula": "CaAlSiO4F", "space_group": "C2/c", "property": "Bader charges", "method": {"name": "r²SCAN, with Bader's analysis of the density", "program": "our DFT code", "known_error": "In our tests on over 100 crystals, our DFT code's and VASP's mean charges of an element differed by 0.01 e in the median, and by about 0.3 e at most, in perchlorates, where our DFT code's match a calculation with all the electrons."}, "notes": ["A Bader charge is not an oxidation state: in a salt it's usually smaller, and in an alloy it also counts how the atoms share the space.", "Our own script averages the atoms' charges, and gives any maximum of the density on a bond between two like atoms of a non-metal or metalloid to those atoms.", "The remaining notes are on the crystal's structure and ground state.", "The gap in r²SCAN is typically 20 to 30% too narrow, by our tests."], "structure": {"cell": {"a": 6.445, "b": 8.502, "c": 6.922, "beta": 114.81}, "sites": [["Ca", "4e", 0, 0.3357, 0.25], ["Al", "4a", 0, 0, 0], ["Si", "4e", 0, 0.6855, 0.25], ["O", "8f", 0.0981, 0.2054, 0.6113], ["O", "8f", 0.1959, 0.4345, 0.9076], ["F", "4e", 0, 0.0677, 0.25]], "relaxed_in": "r²SCAN", "starting_structure": "a measured one from the Crystallography Open Database"}, "values": {"mean_charges_e": {"Ca": 1.64, "Al": 2.62, "Si": 3.32, "O": -1.67, "F": -0.91}, "mean_basin_volumes_Å3": {"Ca": 11.5, "Al": 3.1, "Si": 2.8, "O": 14.4, "F": 11.1}}, "ground_state": {"method": "r²SCAN", "program": "our DFT code", "energy_above_hull_meV_per_atom": 0, "magnetic_order": "none"}, "run_times": {"this_property": ["Our DFT code, r²SCAN single point with Bader charges (16 atoms, 245 k-points): 4 s on 16 vCPUs (AMD EPYC)."]}}